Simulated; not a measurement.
{"formula": "CsKNaSb", "space_group": "P-3m1", "property": "band gap", "method": {"name": "HSE06, without phonons or spin–orbit coupling, but for the values that name the coupling", "program": "dft", "known_error": "In our tests on 150 semiconductors to which it gave 1 to 4 eV, HSE06 missed the measured gap by 0.3 eV on average, and was up to about 1 eV too narrow in ionic ones."}, "notes": ["The change that spin–orbit coupling makes to the gap is from HSE06 made self-consistent with it.", "In our tests on 16 gaps under 4 eV, HSE06 with the coupling was 0.2 eV narrower than measured on average, and it can be 1 eV narrower in an ionic crystal."], "structure": {"cell": {"a": 5.665, "c": 11.687}, "sites": [["Cs", "2d", "1/3", "2/3", 0.0915], ["K", "2d", "1/3", "2/3", 0.4187], ["Na", "2c", 0, 0, 0.279], ["Sb", "2d", "1/3", "2/3", 0.7304]], "relaxed_in": "r²SCAN+rVV10", "starting_structure": "a calculated one from the Open Quantum Materials Database"}, "values": {"band_gap_eV": 1.04, "gap_type": "direct", "valence_top_at": "Γ", "conduction_bottom_at": "Γ", "least_direct_gap_eV": 1.04, "band_gap_with_spin_orbit_eV": 0.86, "least_direct_gap_with_spin_orbit_eV": 0.86}, "ground_state": {"method": "r²SCAN+rVV10", "program": "dft", "energy_above_hull_meV_per_atom": 11, "band_gap_eV": 0.85, "band_gap_with_spin_orbit_eV": 0.7, "magnetic_order": "none"}, "run_times": {"this_property": ["HSE06 single point with band energies (8 atoms, 75 k-points, bands at 6 k-points): 24 s on 16 vCPUs (AMD EPYC).", "HSE06 single point (8 atoms, 18 k-points): 9 s on 16 vCPUs (AMD EPYC).", "HSE06+SOC single point (8 atoms, 18 k-points): 34 s on 16 vCPUs (AMD EPYC).", "Together these used 18 vCPU-minutes."]}}